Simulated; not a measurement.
{"title": "SiH₂Cl₂(g) → SiHCl₂* + H*, at the two atoms of one dimer (bare Ge and bare Ge) on Si(001)-2×1, with its top two layers of Ge", "sort": "dissociative adsorption", "process": "epitaxy on Si from the vapour, or its doping, pretreatment or contamination", "equation": "SiH₂Cl₂(g) → SiHCl₂* + H*", "surface": "Si(001)-2×1, with its top two layers of Ge: rows of dimers, eight to a cell. It is clean. The site is the two atoms of one dimer (Ge and Ge), which are bare. In the equation, * marks a group on the surface.", "molecules": ["dichlorosilane"], "series": [{"series": "dissociative adsorption, as the top layers change (reaction: SiH₂Cl₂(g) → SiHCl₂* + H*; crystal: Si; face: (001)-2×1; cover of the other sites: none; site: the two atoms of one dimer)", "what_changes": "the top layers", "here": "with its top two layers of Ge, at the two atoms of one dimer (bare Ge and bare Ge)"}, {"series": "dissociative adsorption, as the reaction changes (crystal: Si; face: (001)-2×1; cover of the other sites: none; top layers: with its top two layers of Ge; at the two atoms of one dimer (bare Ge and bare Ge))", "what_changes": "the reaction", "here": "SiH₂Cl₂(g) → SiHCl₂* + H*"}], "method": {"slab": "The slab has 7 atomic layers, and was built at the bulk's r²SCAN+rVV10 lattice constants. Its lowest two layers are held, as is the underside's ending of H. The top's reconstruction and cover were chosen, and weren't tested against others. For this record DFT relaxed all but the 64 held atoms of the slab's 144 (Ge₃₂Si₈₀H₃₂), in a periodic cell of 15.37 by 15.37 Å at 90° (2.36 nm²) that is 27.5 Å high.", "dft": "Plane-wave PAW DFT in our DFT code, with a cutoff of 510 eV (around which the plane waves fade out), the single k-point (0.25, 0.25), Gaussian smearing of 0.02 eV and a dipole correction. Each gas is one molecule in a box, at the same cutoff. Structures were converged on r²SCAN+rVV10's own forces, to 0.03 eV/Å unless a doubt says otherwise, by our optimiser, in which a learned potential only chooses the next point. Each energy is then a single point with a search for lower electronic states, magnetic ones included. The values in HSE06-D3(BJ), rev-vdW-DF2 and RPBE are such single points on r²SCAN+rVV10's structures, and not those methods' own minima or saddles. RPBE has no dispersion term, so can put a state that dispersion binds, as it does a large adsorbed molecule, far too high.", "search": "Paths were searched with the potential PET-MAD (PET-MAD-S 1.6, learned from r²SCAN without spin), with D3(BJ) added. From 2 choices of reacting atoms it relaxed 210 poses with the bonds half made, tried to climb from 25 of them to saddles, and drove the bonds from 20 other starts, and found 11 paths, repeats included. Some of those tries were on this slab with its other bare atoms of group IV capped by H, since the potential can let them catch the fragments. A saddle from there was only a first guess on the bare slab. 4 of the lowest paths were then tried in DFT. The record gives one that runs downhill from the gas if there is one, and otherwise the lowest, preferring those without side reactions. Each saddle has a negative curvature in DFT, and was followed down on both sides. A lower path, or another reaction altogether, may exist. Any barrier between the gas and the path's start wasn't searched for in DFT.", "zero_point_terms": "They are harmonic, from the vibrations of 11 atoms at and around the reacting bonds, with all the others held. Each is for r²SCAN+rVV10's own states, and needn't suit a method whose value is between others.", "warnings": "The optimiser's points go through the program's interface for dynamics, which can warn of a trajectory's energy whenever the search jumps to an unrelated structure. A real change of electronic state at a given structure shows against its single point, and is then listed as a doubt."}, "known_errors": ["This sort of step missed our check against measurements. Against 3 measured activation energies of hydrides' and HCl's sticking on Si(001) and Ge(001), with zero-point terms added and the lowest of our mechanisms for each, r²SCAN+rVV10 was off by 0.33 eV on average (98% of their mean size), and too low in each. On the same structures the error was 0.26 eV (77%) in HSE06-D3(BJ), 0.21 eV (62%) in rev-vdW-DF2, 0.19 eV (57%) in RPBE. An apparent activation energy of sticking is only a rough measure of the saddle's energy from the gas.", "In 94 random steps of this kind, a second search with two to four times the tries found a path more than 0.1 eV lower, or one with no barrier, in 6, where barriers averaged 1.0 eV. Six slower ones hadn't ended, and neither search can find a mechanism that wasn't among its routes.", "On our structures, mostly of non-metals, VASP's single points repeated 133 of r²SCAN+rVV10's barriers to 0.008 eV on average (1% of their mean size), and 159 reaction energies to 0.012 eV (1%). A finer k-mesh moved such values by under 0.01 eV on average (under 1%), and by 0.17 eV at most.", "Energies are electronic ones, extrapolated to no smearing, with no zero-point, thermal or entropy terms and no spin–orbit coupling. They hold for this slab and coverage, and the slab's size wasn't varied for this case."], "reacting_bonds": {"site_and_mechanism": "SiHCl₂ goes to a surface Ge atom and H to the other", "bonds_to_form": ["Si145–Ge12", "H148–Ge11"], "bonds_to_break": ["Si145–H148"]}, "outcome": "One saddle was found on the path.", "values": [{"quantity": "barrier", "definition": "The energy of the saddle less that of the adsorbed complex. The path itself starts 0.10 eV above the latter, and no barrier between those two was calculated.", "eV": {"r²SCAN+rVV10": 0.61, "HSE06-D3(BJ)": 0.68, "rev-vdW-DF2": 0.73, "RPBE": 0.69}, "agreement": "The slab's 3 methods with dispersion span 0.12 eV, or 20% of r²SCAN+rVV10's value.", "zero_point_term_to_add_eV": {"r²SCAN+rVV10": -0.06}}, {"quantity": "saddle's energy from the gas", "definition": "The energy of the saddle less that of the reactants apart. It's negative where the saddle lies below the gas's level.", "eV": {"r²SCAN+rVV10": 0.14, "HSE06-D3(BJ)": 0.06, "rev-vdW-DF2": 0.31, "RPBE": 0.87}, "agreement": "The slab's 3 methods with dispersion agree on the sign, and span 0.25 eV, or 179% of r²SCAN+rVV10's value. RPBE, without dispersion, has the same sign as r²SCAN+rVV10.", "zero_point_term_to_add_eV": {"r²SCAN+rVV10": -0.04}}, {"quantity": "reverse barrier", "definition": "The energy of the saddle less that of the path's end.", "eV": {"r²SCAN+rVV10": 1.82, "HSE06-D3(BJ)": 1.88, "rev-vdW-DF2": 1.65, "RPBE": 1.64}, "agreement": "The slab's 3 methods with dispersion span 0.23 eV, or 13% of r²SCAN+rVV10's value.", "zero_point_term_to_add_eV": {"r²SCAN+rVV10": -0.04}}, {"quantity": "largest rise", "definition": "Each method's own largest rise from one state to a later one, between the reactants and the products, among the states that it calculated. In r²SCAN+rVV10 it's from the adsorbed complex to the saddle.", "eV": {"r²SCAN+rVV10": 0.61, "HSE06-D3(BJ)": 0.68, "rev-vdW-DF2": 0.73, "RPBE": 0.87}, "agreement": "The slab's 3 methods with dispersion span 0.12 eV, or 20% of r²SCAN+rVV10's value.", "zero_point_term_to_add_eV": {"r²SCAN+rVV10": -0.06}}, {"quantity": "adsorption energy", "definition": "The energy of the adsorbed complex less that of the reactants apart. It's negative where the gas binds, before it reacts. Only places near the reacting sites were searched.", "eV": {"r²SCAN+rVV10": -0.47, "HSE06-D3(BJ)": -0.61, "rev-vdW-DF2": -0.42, "RPBE": 0.18}, "agreement": "The slab's 3 methods with dispersion agree on the sign, and span 0.19 eV, or 40% of r²SCAN+rVV10's value. RPBE, without dispersion, has the opposite sign to r²SCAN+rVV10.", "zero_point_term_to_add_eV": {"r²SCAN+rVV10": 0.01}}, {"quantity": "reaction energy", "definition": "The energy of the path's end less that of the reactants apart. It's negative where the step releases energy. The product is the minimum in which this path ends, and may not be the lowest.", "eV": {"r²SCAN+rVV10": -1.68, "HSE06-D3(BJ)": -1.81, "rev-vdW-DF2": -1.33, "RPBE": -0.77}, "agreement": "The slab's 3 methods with dispersion agree on the sign, and span 0.48 eV, or 29% of r²SCAN+rVV10's value. RPBE, without dispersion, has the same sign as r²SCAN+rVV10.", "zero_point_term_to_add_eV": {"r²SCAN+rVV10": 0.0}}, {"quantity": "reaction energy to the lowest product found", "definition": "The same equation's energy, to the lowest product of a separate search over sites and conformers, which a learned potential proposed and DFT relaxed. No path to that product was calculated. This case's series take this value. Its route or site, before it relaxed: SiHCl₂ goes to a surface Ge atom and H to the other. In it Ge11 is bonded to H148, Ge23, Ge27 and Ge12; Ge12 is bonded to Si145, Ge24, Ge28 and Ge11; Si145 is bonded to H149, Cl146, Cl147 and Ge12; H148 is bonded to Ge11. It's the lower of the two in r²SCAN+rVV10, but in RPBE the product of the plain reaction energy lies lower.", "eV": {"r²SCAN+rVV10": -1.77, "HSE06-D3(BJ)": -1.92, "rev-vdW-DF2": -1.42, "RPBE": -0.72}, "agreement": "The slab's 3 methods with dispersion agree on the sign, and span 0.50 eV, or 28% of r²SCAN+rVV10's value. RPBE, without dispersion, has the same sign as r²SCAN+rVV10."}], "rate_constants": {"about": "log₁₀ of rates in s⁻¹ over one saddle at one site, by harmonic transition-state theory. Each takes its method's energies, and r²SCAN+rVV10's quantum vibrations of the atoms that the zero-point terms cover, with those under 50 cm⁻¹ raised to that. The spread is that of the methods with dispersion. It isn't the whole error, since tunnelling, other paths, anharmonic motion and the other atoms' entropy are left out. None is given where a barrier is too low for the theory, or from a molecule that the method binds by under 3kT. They haven't been checked against measurements, and aren't rates of growth or etching.", "tables": [{"of": "From the gas over the saddle. It's for a free site and an ideal gas at 1 Torr, and holds while adsorbed molecules mostly desorb again. None is given where they would mostly fill the site.", "rates": [{"celsius": 400, "log10_per_second": {"r²SCAN+rVV10": -0.2, "HSE06-D3(BJ)": 0.4, "rev-vdW-DF2": -1.5, "RPBE": -5.7}, "spread_in_decades": 1.9}, {"celsius": 600, "log10_per_second": {"r²SCAN+rVV10": 0.2, "HSE06-D3(BJ)": 0.6, "rev-vdW-DF2": -0.8, "RPBE": -4.1}, "spread_in_decades": 1.4}, {"celsius": 800, "log10_per_second": {"r²SCAN+rVV10": 0.5, "HSE06-D3(BJ)": 0.8, "rev-vdW-DF2": -0.4, "RPBE": -3.0}, "spread_in_decades": 1.2}, {"celsius": 1000, "log10_per_second": {"r²SCAN+rVV10": 0.7, "HSE06-D3(BJ)": 1.0, "rev-vdW-DF2": 0.0, "RPBE": -2.2}, "spread_in_decades": 1.0}]}, {"of": "From the adsorbed complex over the saddle. The molecule can desorb instead, so this doesn't rank gases by how readily they react.", "rates": [{"celsius": 400, "log10_per_second": {"r²SCAN+rVV10": 7.5, "HSE06-D3(BJ)": 7.0, "rev-vdW-DF2": 6.6, "RPBE": null}, "spread_in_decades": 0.9}, {"celsius": 600, "log10_per_second": {"r²SCAN+rVV10": 8.4, "HSE06-D3(BJ)": 8.0, "rev-vdW-DF2": 7.7, "RPBE": null}, "spread_in_decades": 0.7}, {"celsius": 800, "log10_per_second": {"r²SCAN+rVV10": 9.0, "HSE06-D3(BJ)": 8.7, "rev-vdW-DF2": 8.5, "RPBE": null}, "spread_in_decades": 0.5}, {"celsius": 1000, "log10_per_second": {"r²SCAN+rVV10": 9.5, "HSE06-D3(BJ)": 9.2, "rev-vdW-DF2": 9.0, "RPBE": null}, "spread_in_decades": 0.5}]}, {"of": "Backwards from the path's end over the saddle.", "rates": [{"celsius": 400, "log10_per_second": {"r²SCAN+rVV10": -0.5, "HSE06-D3(BJ)": -0.9, "rev-vdW-DF2": 0.8, "RPBE": 0.8}, "spread_in_decades": 1.7}, {"celsius": 600, "log10_per_second": {"r²SCAN+rVV10": 2.6, "HSE06-D3(BJ)": 2.2, "rev-vdW-DF2": 3.6, "RPBE": 3.6}, "spread_in_decades": 1.4}, {"celsius": 800, "log10_per_second": {"r²SCAN+rVV10": 4.5, "HSE06-D3(BJ)": 4.2, "rev-vdW-DF2": 5.3, "RPBE": 5.3}, "spread_in_decades": 1.1}, {"celsius": 1000, "log10_per_second": {"r²SCAN+rVV10": 5.8, "HSE06-D3(BJ)": 5.6, "rev-vdW-DF2": 6.5, "RPBE": 6.5}, "spread_in_decades": 0.9}]}]}, "states": {"about": "All of these are r²SCAN+rVV10's, unless a key names another method. An atom's number is its place in the cell, and a bonded neighbour is any atom within about 1.3 times the sum of the covalent radii, which at a saddle can be a mere contact. Energies count from the surface before the step, with any arriving gas far away. An imaginary wavenumber is from DFT's curvature along a direction that the optimiser's model gave, so its size is a lower limit. Stiff vibrations are the harmonic ones above 1300 cm⁻¹, of the atoms around the reacting bonds alone. Bader's charges are left out where their basins were doubtful, and on a slab with covalent bonds between like atoms, where their signs can mislead. Löwdin's are on another scale, and are too positive by the electrons that their orbitals miss, as their mean shows. A slab's gap and edges are those of the whole thin slab at its k-points, surface states and underside included, so they aren't the material's own. Those points omit Γ, so they can overstate even the slab's gap, and serve only to compare states. Where a molecule has no bound empty level, its LUMO is a state of its box. The dipole is the whole cell's, and is positive where its positive end is on top.", "in_order": [{"state": "the surface before the step", "is": "a minimum", "bonded_neighbours_Å": {"Ge11": "Ge27 2.40, Ge23 2.40, Ge12 2.52", "Ge12": "Ge24 2.50, Ge28 2.50, Ge11 2.52"}, "loewdin_charges_e": {"Ge11": 0.23, "Ge12": -0.08, "mean of all atoms": 0.04}, "gap_eV": {"r²SCAN+rVV10": 0.76, "HSE06-D3(BJ)": 1.14}, "band_edges_from_the_vacuum_eV": {"r²SCAN+rVV10": {"highest_filled": -5.04, "lowest_empty": -4.28}, "HSE06-D3(BJ)": {"highest_filled": -5.16, "lowest_empty": -4.02}}, "dipole_e_Å": 0.0}, {"state": "the arriving gas", "is": "a molecule of SiH₂Cl₂", "lengths_Å": {"Si145–H148": 1.47}, "stiff_vibrations_per_cm": [2268, 2280], "bonded_neighbours_Å": {"Si145": "H148 1.47, H149 1.47, Cl146 2.04, Cl147 2.04", "H148": "Si145 1.47"}, "loewdin_charges_e": {"Si145": 0.97, "H148": -0.08, "mean of all atoms": 0.07}, "homo_lumo_gap_eV": {"r²SCAN+rVV10": 7.38, "HSE06-D3(BJ)": 8.03}}, {"state": "the adsorbed complex", "is": "a minimum off the path, the lowest that was found with the gas whole, which may lie at another site", "energy_eV": -0.47, "lengths_Å": {"Si145–H148": 1.47, "Cl146–Ge11": 2.9, "Si145–Ge15": 3.8}, "stiff_vibrations_per_cm": [2259, 2295], "bonded_neighbours_Å": {"Ge11": "Ge27 2.41, Ge23 2.41, Ge12 2.54", "Ge15": "Ge31 2.49, Ge27 2.49, Ge16 2.51", "Si145": "H148 1.47, H149 1.47, Cl147 2.04, Cl146 2.08", "Cl146": "Si145 2.08", "H148": "Si145 1.47"}, "loewdin_charges_e": {"Ge11": 0.22, "Ge15": -0.13, "Si145": 0.93, "Cl146": -0.17, "H148": -0.06, "mean of all atoms": 0.04}, "gap_eV": {"r²SCAN+rVV10": 0.78, "HSE06-D3(BJ)": 1.16}, "dipole_e_Å": 0.09}, {"state": "the path's start", "is": "a minimum", "energy_eV": -0.37, "lengths_Å": {"Si145–Ge12": 3.91, "H148–Ge11": 2.05, "Si145–H148": 1.51}}, {"state": "the saddle", "is": "a saddle", "energy_eV": 0.14, "lengths_Å": {"Si145–Ge12": 2.6, "H148–Ge11": 1.7, "Si145–H148": 1.72}, "angles_deg": {"H148–Si145–Ge12": 80, "Si145–H148–Ge11": 123}, "imaginary_wavenumber_per_cm": 96, "stiff_vibrations_per_cm": [1485, 2191], "bonded_neighbours_Å": {"Ge11": "H148 1.70, Ge27 2.41, Ge23 2.42, Ge12 2.48", "Ge12": "Ge24 2.43, Ge28 2.43, Ge11 2.48, Si145 2.60", "Si145": "H149 1.48, H148 1.72, Cl147 2.06, Cl146 2.11, Ge12 2.60", "H148": "Ge11 1.70, Si145 1.72"}, "loewdin_charges_e": {"Ge11": 0.16, "Ge12": -0.12, "Si145": 0.88, "H148": -0.07, "mean of all atoms": 0.04}, "gap_eV": {"r²SCAN+rVV10": 0.81, "HSE06-D3(BJ)": 1.2}, "dipole_e_Å": -0.31}, {"state": "the path's end", "is": "a minimum", "energy_eV": -1.68, "lengths_Å": {"Si145–Ge12": 2.36, "H148–Ge11": 1.54, "Si145–H148": 4.2}, "stiff_vibrations_per_cm": [2057, 2197], "bonded_neighbours_Å": {"Ge11": "H148 1.54, Ge23 2.42, Ge27 2.42, Ge12 2.48", "Ge12": "Si145 2.36, Ge24 2.42, Ge28 2.42, Ge11 2.48", "Si145": "H149 1.48, Cl146 2.05, Cl147 2.07, Ge12 2.36", "H148": "Ge11 1.54"}, "loewdin_charges_e": {"Ge11": 0.11, "Ge12": -0.04, "Si145": 0.82, "H148": -0.01, "mean of all atoms": 0.04}, "gap_eV": {"r²SCAN+rVV10": 0.81, "HSE06-D3(BJ)": 1.2}, "dipole_e_Å": -0.15}]}, "structures": {"about": "Positions in Å of the reacting groups and the atoms that hold them, with the vacuum along +z. The slab is periodic in its plane, so two bonded atoms may be printed a cell apart. The minima and saddles are r²SCAN+rVV10's.", "the path's start": "Ge11 8.61 7.68 14.71; Ge12 11.01 7.69 15.54; Ge23 7.74 5.61 13.84; Ge24 11.47 5.91 13.85; Ge27 7.76 9.74 13.80; Ge28 11.47 9.47 13.84; Si145 7.93 8.17 17.89; Cl146 6.25 8.89 18.77; Cl147 8.50 6.41 18.71; H148 7.55 7.88 16.46; H149 9.01 9.16 17.96", "the saddle": "Ge11 8.46 7.68 14.76; Ge12 10.90 7.69 15.21; Ge23 7.74 5.57 13.82; Ge24 11.48 5.81 13.80; Ge27 7.74 9.78 13.82; Ge28 11.48 9.57 13.79; Si145 9.68 7.74 17.51; Cl146 8.11 7.96 18.90; Cl147 10.42 5.90 18.05; H148 8.32 7.68 16.45; H149 10.45 8.94 17.91", "the path's end": "Ge11 8.29 7.68 15.07; Ge12 10.77 7.67 15.07; Ge23 7.77 5.66 13.84; Ge24 11.45 5.78 13.72; Ge27 7.77 9.71 13.85; Ge28 11.47 9.59 13.78; Si145 11.96 7.41 17.09; Cl146 11.33 8.73 18.53; Cl147 11.66 5.48 17.76; H148 7.81 7.68 16.53; H149 13.42 7.58 16.93"}, "run_times": ["relaxations with the learned potential PET-MAD and D3(BJ) (144 atoms): 44 s on 8 vCPUs (AMD EPYC).", "r²SCAN+rVV10 relaxation in our DFT code, with the learned potential PET-MAD choosing the steps, 8 runs (144 to 149 atoms): 72 to 476 s each on 16 vCPUs (AMD EPYC).", "r²SCAN+rVV10 single point in our DFT code, with a search for lower electronic states, 11 runs (144 to 149 atoms): 120 to 370 s each on 16 vCPUs (AMD EPYC, AMD EPYC 9755).", "search for the step's paths with the learned potential PET-MAD and D3(BJ), 2 runs (149 to 163 atoms): 1,913 to 3,066 s each on 16 vCPUs (AMD EPYC).", "r²SCAN+rVV10 relaxation of a molecule in our DFT code, with the learned potential PET-MAD choosing the steps (5 atoms): 17 s on 8 vCPUs (AMD EPYC).", "r²SCAN+rVV10 single point of a molecule in our DFT code, with a search for lower electronic states (5 atoms): 21 s on 8 vCPUs (AMD EPYC).", "r²SCAN+rVV10 search for saddles and their ends in our DFT code, with the learned potential PET-MAD choosing the steps (149 atoms): 2,010 s on 16 vCPUs (AMD EPYC).", "search for the lowest product with the learned potential PET-MAD and D3(BJ) (149 atoms): 332 s on 16 vCPUs (Intel Xeon).", "rev-vdW-DF2 single point in our DFT code, with a search for lower electronic states, 2 runs (144 to 149 atoms): 121 to 186 s each on 16 vCPUs (AMD EPYC, AMD EPYC 9755).", "RPBE single point in our DFT code, with a search for lower electronic states, 2 runs (144 to 149 atoms): 73 to 107 s each on 16 vCPUs (AMD EPYC).", "HSE06-D3(BJ) single point in our DFT code, with a search for lower electronic states (149 atoms): 32 s on one H100.", "rev-vdW-DF2 single point of a molecule in our DFT code, with a search for lower electronic states (5 atoms): 11 s on 8 vCPUs (AMD EPYC).", "RPBE single point of a molecule in our DFT code, with a search for lower electronic states (5 atoms): 7 s on 8 vCPUs (AMD EPYC).", "HSE06-D3(BJ) single point of a molecule in our DFT code, with a search for lower electronic states (5 atoms): 16 s on 8 vCPUs (AMD EPYC).", "HSE06-D3(BJ) single point in our DFT code, with a search for lower electronic states (144 atoms): 22 s on one H200.", "rev-vdW-DF2 single points on 3 structures in our DFT code, with a search for lower electronic states (149 atoms): 449 s on 16 vCPUs (AMD EPYC).", "RPBE single points on 3 structures in our DFT code, with a search for lower electronic states (149 atoms): 361 s on 16 vCPUs (AMD EPYC).", "HSE06-D3(BJ) single points on 3 structures in our DFT code, with a search for lower electronic states (149 atoms): 79 s on one H200.", "r²SCAN+rVV10 force constants by finite differences in our DFT code, 4 runs (144 to 149 atoms): 733 to 1,655 s each on 16 vCPUs (AMD EPYC).", "r²SCAN+rVV10 force constants by finite differences in our DFT code (5 atoms): 58 s on 8 vCPUs (AMD EPYC)."]}